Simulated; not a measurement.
{"formula": "BaAg2SiSe2S2", "space_group": "C2", "property": "Pockels effect", "method": {"name": "r²SCAN perturbation theory for χ⁽²⁾, the Raman tensors and the Born charges, and r²SCAN+rVV10 finite displacements for the vibrations at Γ, in a clamped cell at 0 K and at low optical frequency", "program": "The DFT code, with our own scripts for combining those by Veithen, Gonze and Ghosez's formula", "known_error": "In our tests on three crystals whose gaps in r²SCAN are under 1.5 eV, CdSe's r was 0.9 times the measured one, GaAs's 1.4 times, and CuCl's had the wrong sign."}, "notes": ["r is in Voigt's notation, with x along a, y along b and z normal to both. Symmetry gives the entries that aren't listed, and all change sign in the inverted crystal.", "Each largest value is over all polarisations of the light and directions of the field. The field's sense, which isn't given, is the one that makes r positive, and its parts' signs follow that.", "A field E changes the refractive index n by −n³rE/2.", "The electrons' and the ions' parts are given for the six largest entries only.", "The remaining notes are on the crystal's structure and ground state.", "r²SCAN+rVV10 puts Cu's and Ag's filled d levels too high, so such a compound's gap is typically 0.6 to 1.1 eV too narrow, and can close."], "structure": {"cell": {"a": 9.661, "b": 8.041, "c": 6.851, "beta": 133.25}, "sites": [["Ag", "2a", 0, 0, 0], ["Ag", "2a", 0, 0.3857, 0], ["Ba", "2b", 0, 0.6792, 0.5], ["Si", "2b", 0, 0.1685, 0.5], ["Se", "4c", 0.1927, 0.3303, 0.8757], ["S", "4c", 0.18, 0.0226, 0.4933]], "relaxed_in": "r²SCAN+rVV10", "starting_structure": "a calculated one from the Open Quantum Materials Database"}, "values": {"largest_r_pm_per_V": 5.29, "largest_n3r_pm_per_V": 78.8, "largest_n3r_over_the_permittivity_along_the_field_pm_per_V": 6.04, "of_the_largest_r": {"light_polarised": "at θ = 45° from z and φ = 84° from x", "field": "at θ = 21° from z and φ = 44° from x", "electrons_part_pm_per_V": 0.6, "ions_part_pm_per_V": 4.69, "clamped_permittivity_along_the_field": 13.6, "vibrations_that_give_most": [{"frequency_cm-1": 38, "part_pm_per_V": 1.64, "kinetic_energy": "58% on Ag, 22% on Ba and 18% on Se"}, {"frequency_cm-1": 47, "part_pm_per_V": 1.38, "kinetic_energy": "41% on Ba, 35% on Ag, 12% on S and 11% on Se"}, {"frequency_cm-1": 58, "part_pm_per_V": 0.67, "kinetic_energy": "52% on Ag, 20% on Ba and 19% on Se"}]}, "of_the_largest_n3r_over_the_permittivity": {"light_polarised": "at θ = 42° from z and φ = 82° from x", "field": "at θ = 25° from z and φ = 93° from x", "refractive_index": 2.463, "r_pm_per_V": 5.01, "electrons_part_pm_per_V": 0.6, "ions_part_pm_per_V": 4.41, "clamped_permittivity_along_the_field": 12.4, "vibrations_that_give_most": [{"frequency_cm-1": 47, "part_pm_per_V": 1.41, "kinetic_energy": "41% on Ba, 35% on Ag, 12% on S and 11% on Se"}, {"frequency_cm-1": 38, "part_pm_per_V": 1.27, "kinetic_energy": "58% on Ag, 22% on Ba and 18% on Se"}]}, "r_pm_per_V": {"r43": -4.85, "r12": 1.86, "r61": 1.74, "r32": -1.69, "r41": -1.54, "r63": -1.2, "r22": -0.97, "r52": 0.17}, "electrons_parts_pm_per_V": {"r43": -0.58, "r12": 0.76, "r61": 0.86, "r32": -0.51, "r41": -0.17, "r63": -0.22}, "ions_parts_pm_per_V": {"r43": -4.28, "r12": 1.1, "r61": 0.88, "r32": -1.18, "r41": -1.37, "r63": -0.99}, "refractive_indices_for_light_polarised": {"along b": 2.383, "at θ = 53° from z and φ = 0° from x": 2.495, "at θ = 37° from z and φ = 180° from x": 2.568}}, "ground_state": {"method": "r²SCAN+rVV10", "program": "dft", "energy_above_hull_meV_per_atom": 12, "magnetic_order": "none"}, "notes_on_the_results": {"notes": ["The electrons' response keeps r²SCAN's own gap, which is about 1.1 eV on its k-mesh, though a mesh can miss the band edges. The cell is clamped, as above its acoustic resonances, so the part that a piezoelectric strain adds is left out.", "The product n³r is largest for about the same light and field as r."]}, "run_times": {"this_property": ["r²SCAN DFPT Raman tensors and χ⁽²⁾ with their ground state (8 atoms, 4×4×4 k-mesh, 294-point k-mesh for the density and further k-points of its own for the field's response): 3.3 min on 16 vCPUs (AMD EPYC).", "r²SCAN+rVV10 finite-difference Γ-point phonons with their ground state (8 atoms, 5×5×5 k-mesh): 95 s on 16 vCPUs (AMD EPYC).", "r²SCAN DFPT permittivity and Born charges with their ground state (8 atoms, 5×5×5 k-mesh, further k-points of its own for the field's response): 38 s on 16 vCPUs (AMD EPYC).", "Together these used 88 vCPU-minutes."]}}